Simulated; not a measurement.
{"formula": "Y2CuAg", "space_group": "P4/mmm", "property": "electric field gradients and quadrupole couplings", "method": {"name": "r²SCAN", "program": "dft", "known_error": "In our tests on 74 crystals, 83 quadrupole couplings of various elements lay typically 10% from the measured ones, and within 25% four times in five, though small ones can be far off."}, "notes": ["The gradients are for atoms at rest. Vzz is the tensor's principal value of largest size. A coupling is the size of eQVzz/h, for the isotope's tabulated quadrupole moment Q (Stone, IAEA, INDC(NDS)-0833, 2021)."], "caution": "Some of these results are doubtful; see the notes after them.", "structure": {"cell": {"a": 3.531, "c": 7.147}, "sites": [["Y", "2g", 0, 0, 0.2363], ["Cu", "1c", 0.5, 0.5, 0], ["Ag", "1d", 0.5, 0.5, 0.5]], "relaxed_in": "r²SCAN", "starting_structure": "a calculated one from the Alexandria database"}, "values": {"sites": {"Y": {"Vzz_1e21_V_per_m2": 0.12, "asymmetry": 0.0}, "Cu": {"Vzz_1e21_V_per_m2": 0.64, "asymmetry": 0.0, "Vzz_axis": "along c", "isotope": "63Cu", "quadrupole_coupling_size_MHz": 3.39, "highest_NQR_line_MHz": 1.69}, "Ag": {"Vzz_1e21_V_per_m2": -1.43, "asymmetry": 0.0}}}, "ground_state": {"method": "r²SCAN", "program": "dft", "energy_above_hull_meV_per_atom": 12, "magnetic_order": "none"}, "notes_on_the_results": {"notes": ["By Löwdin's projections, Cu's d orbitals hold 9.70 electrons, and dxy + dx²−y² − (dxz + dyz)/2 − dz² is 0.00, with z along the axis of Vzz. These counts move charge from anions to cations, so they compare only between sites with like neighbours, and to about 0.03 electron. A positive imbalance makes Vzz more positive, but uneven p orbitals, which aren't counted, often outweigh it.", "At Y and Ag, a coarser mesh of k-points may change the gradient by up to a quarter, or by 0.04 × 10²¹ V/m² where it is small."]}, "run_times": {"this_property": ["r²SCAN single point with electric field gradients (4 atoms, 11,264 k-points): 11 s on 16 vCPUs (AMD EPYC).", "r²SCAN single point with electric field gradients (4 atoms, 4,536 k-points): 26 s on 4 vCPUs (AMD EPYC).", "r²SCAN single point (4 atoms, 2,366 k-points): 17 s on 4 vCPUs (AMD EPYC).", "Together these used 5.8 vCPU-minutes."]}}